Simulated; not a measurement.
{"formula": "Mg2FeSbO6", "space_group": "R3", "property": "Bader charges", "method": {"name": "r²SCAN+U (U = 2.5 eV on Fe), with Bader's analysis of the density", "program": "our DFT code", "known_error": "In our tests on over 100 crystals, our DFT code's and VASP's mean charges of an element differed by 0.01 e in the median, and by about 0.3 e at most, in perchlorates, where our DFT code's match a calculation with all the electrons."}, "notes": ["A Bader charge is not an oxidation state: in a salt it's usually smaller, and in an alloy it also counts how the atoms share the space.", "Our own script averages the atoms' charges, and gives any maximum of the density on a bond between two like atoms of a non-metal or metalloid to those atoms.", "The values leave out spin–orbit coupling.", "The remaining notes are on the crystal's structure and ground state.", "In our tests on oxides, the gap in r²SCAN with a U missed measured ones by 0.5 eV on average, and was about as often too wide as too narrow.", "r²SCAN+U can choose the wrong magnetic order, or give one to a crystal that really has none."], "values": {"mean_charges_e": {"Mg": 1.76, "Fe": 1.96, "Sb": 3.03, "O": -1.42}, "mean_basin_volumes_Å3": {"Mg": 4.7, "Fe": 7.8, "Sb": 9.0, "O": 13.2}}, "structure": {"cell": {"a": 5.149, "c": 13.811}, "sites": [["Mg", "3a", 0, 0, 0], ["Mg", "3a", 0, 0, 0.4955], ["Fe", "3a", 0, 0, 0.2104], ["Sb", "3a", 0, 0, 0.7038], ["O", "9b", 0.0385, 0.3514, 0.7719], ["O", "9b", 0.042, 0.6813, 0.2741]], "relaxed_in": "r²SCAN+U (U = 2.5 eV on Fe)", "starting_structure": "a calculated one from the Alexandria database"}, "ground_state": {"method": "r²SCAN+U", "program": "our DFT code", "energy_above_hull_meV_per_atom": 16, "magnetic_order": "antiferromagnetic"}, "run_times": {"this_property": ["Our DFT code, r²SCAN+U single point with Bader charges (20 atoms, 216 k-points, spin-polarised): 29 s on 16 vCPUs (AMD EPYC)."]}}